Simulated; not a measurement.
{"fragment": "Si", "formula": "Si", "covered_by": "Si*, 12 in the cell, or 11.8 a nm²", "face": "Ru(0001)", "about": "Part of a network of reactions for the thermal atomic layer deposition of Ru on itself. The slab was cut from the crystal at rev-vdW-DF2's lattice (a = 2.711, c = 4.276 Å), and is 6.4 Å thick, with its lowest 50% of atoms held. In rev-vdW-DF2's tests of this slab with Cl, CO and an adatom, a finer k-mesh than the energies' moved an energy of adsorption by up to 0.01 eV (0.5%), a wider cell (where the site was the same) by 0.01 eV (0.6%), and more held layers by 0.07 eV (3.3%), where the percentages are of those energies' mean size.", "method": "Plane-wave PAW DFT in our DFT code. rev-vdW-DF2 made the structures and vibrations, from starts that learned potentials proposed, and r²SCAN+rVV10, optB88-vdW and RPBE are single points on those structures. optB88-vdW is close kin to rev-vdW-DF2, so their agreement shows little. RPBE has no dispersion, so it binds large fragments too weakly, to the slab and to each other. A star marks what is adsorbed. Energies are electronic, with no zero-point energy unless they say so. PET-MAD ran with D3 dispersion. The slab is Ru64, with its lowest 32 atoms held, in a cell of 1.02 nm² by 22.5 Å, with a dipole correction. Its k-mesh is 2×2 shifted for structures and 3×3 shifted for energies, which are extrapolated from a Gaussian smearing of 0.2 eV. Each energy had a search for lower electronic states. rev-vdW-DF2's also tested for a magnet, and the other methods have spin only where it found one. In a bond or a structure the slab's atoms are marked (s) and the layer's (l), and z is from the slab's highest atom under the layer alone. Atoms count as bonded within 1.22 times the sum of their covalent radii plus 0.1 Å, and hollows of different stacking aren't told apart. Wavenumbers are with the slab held still, so by the reduced mass the stretch of a bond to one of its atoms is too low, by up to about half where that atom is much the lighter. The layer is held still too, so the stretch of a heavy atom's bond to one of its light atoms can be several times too low. The layer serves as the surface. Its atoms stay near their places in the lowest arrangement found in which all touch the slab, and none of the slab's moves by over about 1.8 Å. Each energy is taken against that layer alone. Whatever the equation names is added to the whole layer. Whether such a layer would form, or last at a process's temperature, isn't tested here.", "the_layer_alone_in_rev-vdW-DF2": {"copies_by_their_bonds": {"Si to 3 Ru": 12}, "contacts_of_bonding_length_between_copies": {"Si–Si": 16}}, "known_errors": ["Against 9 binding energies of H, O and small molecules on Ru, Rh and Ir, derived from measurements, the mean absolute error was 0.33 eV (29% of the mean size) in rev-vdW-DF2, 0.49 (43%) in r²SCAN+rVV10, 0.33 (29%) in optB88-vdW and 0.29 (25%) in RPBE. In rev-vdW-DF2, all of them were too strong. RPBE's error is mostly that of NH₃ and two alkanes, which it binds too weakly or not at all. In rev-vdW-DF2, 7 differences between them of over 0.2 eV (0.61 on average) were 25% off, and 100% had the right sign. So rev-vdW-DF2 missed our pass mark (0.2 eV and 25%, with differences under 50% off and 85% right in sign). Trends between faces are barely tested. No measured case had a halogen, a precursor or a large ligand, or was on Mo or a compound.", "No measured case had B, Si, P, a bare cluster or a C–C scission, and the error in an energy of formation grows with each atom.", "That check is of clean faces. Among spectators only two values were checked, water's binding among O on Ru and CO's barrier to burning among O on Rh (with 0.44 of a layer, against the measured 0.5), and the mean absolute error was 0.18 eV (20% of the mean size) in rev-vdW-DF2, 0.33 (37%) in r²SCAN+rVV10, 0.18 (21%) in optB88-vdW and 0.27 (30%) in RPBE. These are too few for a pass.", "A lower arrangement may exist. A fragment that is no step's reactant has seldom had such a start.", "Of 161 random states and tops on covered faces, a search twice as long from another seed found one lower by over 0.1 eV for 29 (18%), by 1.12 eV at most, and only a higher one for 25. It found one for 1 of the 2 that had none.", "In 14 random cases with no spin in the narrower cells, VASP's r²SCAN+rVV10 gave the saddles' heights over their two ends within 0.008 eV of this program's on average (1.0% of their mean size), and 0.04 eV at worst."], "search": "The learned potential PET-MAD relaxed 32 starts. Another learned potential relaxed the lowest again, with more starts. DFT relaxed 5 of the proposed structures.", "reaction": "SiH4(g) → Si* + 2 H2(g)", "its_energy_eV": {"covered": {"rev-vdW-DF2": -0.78, "r²SCAN+rVV10": -0.89, "optB88-vdW": -0.62, "RPBE": -0.53, "range": "0.36 eV, 51% of their mean size (0.27 eV without RPBE)", "signs": "agree"}, "clean": {"rev-vdW-DF2": -1.25, "r²SCAN+rVV10": -1.3, "optB88-vdW": -1.13, "RPBE": -0.85}}, "rise_from_the_clean_face_eV": {"rev-vdW-DF2": 0.47, "r²SCAN+rVV10": 0.41, "optB88-vdW": 0.51, "RPBE": 0.32, "range": "0.19 eV, 44% of their mean size (0.10 eV without RPBE)", "signs": "agree"}, "in_rev-vdW-DF2": {"bonded": "Si to 1 Ru and 3 Si", "bonded_on_the_clean_face": "Si to 3 Ru", "bonds_to_the_slab_Å": {"Si1–Si(l)": [2.35, 2.35, 2.37], "Si1–Ru(s)": [2.86]}, "bader_charge_e": 0.21, "work_function_eV": {"the_layer_alone": 5.14, "with_it": 5.04}, "wavenumbers_cm-1": "231 278 305", "structure_Å": "Si1 0.00 0.00 2.72; Ru(s) 0.04 0.03 -0.14; Si(l) 1.66 1.13 1.48; Si(l) -1.61 1.18 1.48; Si(l) 0.20 -2.00 1.46"}, "run_times": ["a search for a fragment's layers with the learned potential PET-MAD (86 atoms): 1,168 s on 16 vCPUs (AMD EPYC).", "anneals by molecular dynamics, and relaxations with a learned potential, and not DFT (76 atoms): 113 s on one shared H100.", "relaxations with a learned potential, and not DFT, 2 runs (76 to 77 atoms): 2 to 5 s each on one shared H100.", "rev-vdW-DF2 relaxation of a slab in our DFT code, 9 runs (76 to 77 atoms): 38 to 117 s each on 16 vCPUs (AMD EPYC, Intel Xeon).", "rev-vdW-DF2 single point on a slab in our DFT code, with a search for lower electronic states, 4 runs (76 to 77 atoms): 15 to 225 s each on 16 vCPUs (AMD EPYC).", "a search for a fragment's poses with the learned potential PET-MAD (77 atoms): 83 s on 16 vCPUs (AMD EPYC).", "r²SCAN+rVV10 single point on a slab in our DFT code, with a search for lower electronic states, 2 runs (76 to 77 atoms): 104 to 215 s each on 16 vCPUs (AMD EPYC, Intel Xeon).", "optB88-vdW single point on a slab in our DFT code, with a search for lower electronic states, 2 runs (76 to 77 atoms): 29 to 85 s each on 16 vCPUs (AMD EPYC, Intel Xeon).", "RPBE single point on a slab in our DFT code, with a search for lower electronic states, 2 runs (76 to 77 atoms): 27 to 64 s each on 16 vCPUs (AMD EPYC, Intel Xeon).", "rev-vdW-DF2 force constants of an adsorbate by finite differences in our DFT code (77 atoms): 84 s on 16 vCPUs (AMD EPYC)."]}